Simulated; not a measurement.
{"formula": "Cu3P8S6Cl3", "space_group": "Pnma", "property": "refractive index and optical absorption", "method": {"name": "r²SCAN by independent particles, moved to HSE06's gap, without excitons, local fields, phonons or spin–orbit coupling", "program": "dft", "known_error": "In our tests on 54 crystals with direct gaps over 1.2 eV, it missed the refractive index measured below the gap by 3% on average, while Abbe numbers were about a quarter too high, and absorption near the edge was often only half the measured."}, "notes": ["Local fields, which are strong in a molecule or a molecular ion, would lower the index most along its bonds, and can halve the birefringence.", "The onsets share the error of HSE06's gap. In our tests on 80 compounds of Cu or Ag, HSE06 missed the measured gap by 0.35 eV on average, and was usually too narrow.", "Coordinates of k are in the reciprocal axes of the conventional cell.", "The remaining notes are on the crystal's structure and ground state.", "r²SCAN puts Cu's and Ag's filled d levels too high, so such a compound's gap is typically 0.6 to 1.1 eV too narrow, and can close."], "values": {"refractive_index_at_long_wavelengths": 2.33, "electronic_permittivity": 5.41, "refractive_index_at_589_nm": 2.46, "refractive_index_at_589_nm_by_polarisation": {"along a": 2.33, "along b": 2.65, "along c": 2.38}, "birefringence_at_long_wavelengths": 0.259, "birefringence_at_589_nm": 0.325, "abbe_number": 12, "onset_of_direct_absorption_at_1_per_μm_eV": 3.07, "onset_above_band_gap_eV": 0.13, "onset_of_direct_absorption_at_10_per_μm_eV": 3.74, "direct_absorption_at_589_nm_per_μm": 0, "efficiency_of_an_ideal_solar_cell_0.5_μm_thick_by_direct_absorption_percent": 3.6}, "structure": {"cell": {"a": 6.28, "b": 26.41, "c": 11.399}, "sites": [["Cu", "4c", 0.1943, 0.25, 0.1427], ["Cu", "8d", 0.2309, 0.0021, 0.3559], ["P", "8d", 0.0933, 0.1794, 0.0538], ["P", "8d", 0.1439, 0.0695, 0.9313], ["P", "8d", 0.1372, 0.5701, 0.9499], ["P", "8d", 0.1611, 0.6058, 0.131], ["S", "8d", 0.0796, 0.6304, 0.8363], ["S", "8d", 0.1084, 0.6825, 0.0947], ["S", "8d", 0.1685, 0.6299, 0.4899], ["Cl", "4c", 0.0592, 0.25, 0.3319], ["Cl", "8d", 0.1308, 0.5092, 0.6669]], "relaxed_in": "r²SCAN", "starting_structure": "a calculated one from the Materials Project"}, "ground_state": {"method": "r²SCAN", "program": "dft", "energy_above_hull_meV_per_atom": 0, "magnetic_order": "none"}, "notes_on_the_results": {"notes": ["Every transition is moved up by 0.95 eV, which makes the least direct gap 3.00 eV, as in HSE06. The band gap in HSE06 is 2.95 eV, and without phonons nothing is absorbed between the two.", "The transition across r²SCAN's least direct gap, at a point near k = (0, 0, 0.11), is forbidden or nearly so: its Kane energy 2|p|²/m is under 0.01 eV. The first transition at that point whose mean Kane energy is 1 eV or more lies 0.56 eV higher.", "The polarisations' onsets lie close together: their spread, from where one reaches 1 per μm to where all do, is 0.05 eV.", "Up to 10 eV, the mean ε₂, smoothed by 0.1 eV, has peaks of 6.3 at 4.8 eV and 6.4 at 7.8 eV.", "Sunlight (AM1.5G) offers 2.2 mA/cm² above the band gap of 2.95 eV, of which a film 500 nm thick on a mirror, with no reflection at its front, absorbs 1.5 by direct transitions. With only the radiative loss of a perfect absorber with that gap, a film's efficiency would be 3.6%."]}, "run_times": {"this_property": ["HSE06 single point with band energies (80 atoms, 4 k-points, bands at 3 k-points): 95 s on 32 vCPUs (Intel Xeon).", "r²SCAN single point with independent-particle optics (80 atoms, 12 k-points, 6-point k-mesh for the optics, 653 bands, k·p interpolation between the k-points): 3.1 min on 16 vCPUs (AMD EPYC).", "r²SCAN single point with independent-particle optics (80 atoms, 12 k-points, 1 k-point for the optics, 134 empty bands): 2.3 min on 16 vCPUs (Intel Xeon).", "Together these used 2.3 vCPU-hours."]}}